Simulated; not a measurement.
{"formula": "Ca4O3F2", "space_group": "C2/m", "property": "band gap", "method": {"name": "HSE06, without phonons or spin–orbit coupling, but for the values that name the coupling", "program": "dft"}, "structure": {"cell": {"a": 11.384, "b": 3.371, "c": 8.601, "beta": 123.66}, "sites": [["Ca", "4i", 0.23, 0, 0.2945], ["Ca", "4i", 0.4077, 0, 0.108], ["O", "2a", 0, 0, 0], ["O", "4i", 0.1988, 0, 0.8134], ["F", "4i", 0.3668, 0, 0.6199]], "relaxed_in": "r²SCAN", "starting_structure": "a calculated one from the Alexandria database"}, "values": {"band_gap_eV": 5.64, "gap_type": "direct", "valence_top_at": "Γ", "conduction_bottom_at": "Γ", "least_direct_gap_eV": 5.64, "band_gap_with_spin_orbit_eV": 5.64}, "ground_state": {"method": "r²SCAN", "program": "dft", "energy_above_hull_meV_per_atom": 75, "band_gap_eV": 4.68, "magnetic_order": "none"}, "notes_on_the_results": {"notes": ["Spin–orbit coupling doesn't change the gap in r²SCAN on this structure, and so is taken not to change HSE06's."], "on_the_method": {"known_error": "In our tests on crystals other than halides to which it gave 4 to 6 eV, HSE06 missed 14 measured band gaps by 0.4 eV on average, nearly always too narrow, and 28 edges of absorption by as much, either way."}}, "run_times": {"this_property": ["HSE06 single point with band energies (9 atoms, 54 k-points, bands at 5 k-points): 16 s on 16 vCPUs (AMD EPYC).", "r²SCAN+SOC single point with band energies (9 atoms, 81 k-points, with a search for the band edges over many further k-points): 13 s on 16 vCPUs (AMD EPYC).", "Together these used 7.7 vCPU-minutes.", "Of these, the runs added for a study of the band edges with spin–orbit coupling (methods run: r²SCAN+SOC) used 3.5 vCPU-minutes.", "A calculation may also rest on runs that weren't added for it."]}}